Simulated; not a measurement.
{"formula": "Ba2PdCuSn4", "space_group": "Amm2", "property": "Bader charges", "method": {"name": "r²SCAN, with Bader's analysis of the density", "program": "our DFT code", "known_error": "In our tests on over 100 crystals, our DFT code's and VASP's mean charges of an element differed by 0.01 e in the median, and by about 0.3 e at most, in perchlorates, where our DFT code's match a calculation with all the electrons."}, "notes": ["Sites are numbered by element in the order of the structure's list, and are given only where an element's atoms differ by 0.05 e or more.", "A Bader charge is not an oxidation state: in a salt it's usually smaller, and in an alloy it also counts how the atoms share the space.", "Our own script averages the atoms' charges, and gives any maximum of the density on a bond between two like atoms of a non-metal or metalloid to those atoms.", "Electrons between the atoms, as in an electride, count as an atom's unless the density has a maximum there.", "The values leave out spin–orbit coupling."], "values": {"mean_charges_e": {"Ba": 1.25, "Pd": -0.88, "Cu": -0.4, "Sn": -0.31}, "charges_of_unlike_sites_e": {"Sn1": -0.06, "Sn2": -0.53, "Sn3": -0.64, "Sn4": 0.0}, "mean_basin_volumes_Å3": {"Ba": 27.7, "Pd": 24.4, "Cu": 18.9, "Sn": 30.8}}, "structure": {"cell": {"a": 4.675, "b": 4.843, "c": 19.598}, "sites": [["Ba", "2a", 0, 0, 0], ["Ba", "2b", 0.5, 0, 0.2191], ["Pd", "2a", 0, 0, 0.7916], ["Cu", "2b", 0.5, 0, 0.4319], ["Sn", "2a", 0, 0, 0.3623], ["Sn", "2a", 0, 0, 0.653], ["Sn", "2b", 0.5, 0, 0.567], ["Sn", "2b", 0.5, 0, 0.8618]], "relaxed_in": "r²SCAN", "starting_structure": "a calculated one from the Open Quantum Materials Database"}, "ground_state": {"method": "r²SCAN", "program": "our DFT code", "energy_above_hull_meV_per_atom": 10, "magnetic_order": "none"}, "run_times": {"this_property": ["Our DFT code, r²SCAN single point with Bader charges (8 atoms, 432 k-points): 53 s on 4 vCPUs (AMD EPYC)."]}}